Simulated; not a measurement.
{"fragment": "NH3", "formula": "H3N", "covered_by": "hfac*, 3 in the cell, or 1.7 a nm²", "abbreviations": {"hfac": "hexafluoroacetylacetonate, C5HO2F6"}, "face": "Rh(211)", "about": "Part of a network of reactions for the thermal atomic layer deposition of Rh on itself. The slab was cut from the crystal at rev-vdW-DF2's lattice (a = 3.811 Å), and is 8.4 Å thick, with its lowest 50% of atoms held. It has (111) terraces three atoms wide, between (100) steps. In rev-vdW-DF2's tests of this slab with Cl, CO and an adatom, a finer k-mesh than the energies' moved an energy of adsorption by up to 0.02 eV (1.3%), a wider cell (where the site was the same) by 0.006 eV (0.4%), and more held layers by 0.03 eV (1.7%), where the percentages are of those energies' mean size. The clean slab has no moment in rev-vdW-DF2, but r²SCAN+rVV10 has a magnetic state that is 2 meV an atom lower, which isn't used.", "method": "Plane-wave PAW DFT in our DFT code. rev-vdW-DF2 made the structures and vibrations, from starts that learned potentials proposed, and r²SCAN+rVV10, optB88-vdW and RPBE are single points on those structures. optB88-vdW is close kin to rev-vdW-DF2, so their agreement shows little. RPBE has no dispersion, so it binds large fragments too weakly, to the slab and to each other. A star marks what is adsorbed. Energies are electronic, with no zero-point energy unless they say so. PET-MAD ran with D3 dispersion. The slab is Rh120, with its lowest 60 atoms held, in a cell of 1.78 nm² by 27.5 Å, with a dipole correction. Its k-mesh is 2×2 shifted for structures and 2×2 shifted for energies, which are extrapolated from a Gaussian smearing of 0.2 eV. Each energy had a search for lower electronic states. rev-vdW-DF2's also tested for a magnet, and the other methods have spin only where it found one. In a bond or a structure the slab's atoms are marked (s) and the layer's (l), and z is from the slab's highest atom under the layer alone. Atoms count as bonded within 1.22 times the sum of their covalent radii plus 0.1 Å, and hollows of different stacking aren't told apart. Wavenumbers are with the slab held still, so by the reduced mass the stretch of a bond to one of its atoms is too low, by up to about half where that atom is much the lighter. The layer is held still too, so the stretch of a heavy atom's bond to one of its light atoms can be several times too low. The layer's copies are spectators, and whatever the equation names is added to them. Every structure has that same count, which stay whole on the slab but are arranged anew, and its energy is taken against the layer alone, as its own search arranged it, which needn't be the lowest way. What is added can squeeze the spectators into the rest of a small cell, which can cost more than on a wide face at this coverage. Only a metal atom that is added, bare or in a complex, may bond to spectators, and not if one of its ligands is their like. Any other bond to one counts as another species, and so as another step. Whether such a layer would form, or last at a process's temperature, isn't tested here.", "the_layer_alone_in_rev-vdW-DF2": {"copies_by_their_bonds": {"C to 1 Rh (×2); O to 1 Rh (×2)": 3}}, "known_errors": ["Against 9 binding energies of H, O and small molecules on Ru, Rh and Ir, derived from measurements, the mean absolute error was 0.33 eV (29% of the mean size) in rev-vdW-DF2, 0.49 (43%) in r²SCAN+rVV10, 0.33 (29%) in optB88-vdW and 0.29 (25%) in RPBE. In rev-vdW-DF2, all of them were too strong. RPBE's error is mostly that of NH₃ and two alkanes, which it binds too weakly or not at all. In rev-vdW-DF2, 7 differences between them of over 0.2 eV (0.61 on average) were 25% off, and 100% had the right sign. So rev-vdW-DF2 missed our pass mark (0.2 eV and 25%, with differences under 50% off and 85% right in sign). Trends between faces are barely tested. No measured case had a halogen, a precursor or a large ligand, or was on Mo or a compound.", "That check is of clean faces. Among spectators only two values were checked, water's binding among O on Ru and CO's barrier to burning among O on Rh (with 0.44 of a layer, against the measured 0.5), and the mean absolute error was 0.18 eV (20% of the mean size) in rev-vdW-DF2, 0.33 (37%) in r²SCAN+rVV10, 0.18 (21%) in optB88-vdW and 0.27 (30%) in RPBE. These are too few for a pass.", "A lower arrangement may exist. A fragment that is no step's reactant has seldom had such a start.", "Of 161 random states and tops on covered faces, a search twice as long from another seed found one lower by over 0.1 eV for 29 (18%), by 1.12 eV at most, and only a higher one for 25. It found one for 1 of the 2 that had none.", "In 14 random cases with no spin in the narrower cells, VASP's r²SCAN+rVV10 gave the saddles' heights over their two ends within 0.008 eV of this program's on average (1.0% of their mean size), and 0.04 eV at worst."], "search": "The learned potential PET-MAD relaxed 66 starts, and then 32 changes to the lowest. Some were set aside, as it bonded to a spectator (2 starts). Another learned potential relaxed the lowest again. DFT relaxed 4 of the proposed structures.", "reaction": "NH3(g) → NH3*", "its_energy_eV": {"covered": {"rev-vdW-DF2": -1.64, "r²SCAN+rVV10": -1.78, "optB88-vdW": -1.69, "RPBE": -1.02, "range": "0.76 eV, 50% of their mean size (0.14 eV without RPBE)", "signs": "agree"}, "clean": {"rev-vdW-DF2": -1.21, "r²SCAN+rVV10": -1.32, "optB88-vdW": -1.2, "RPBE": -0.71}}, "rise_from_the_clean_face_eV": {"rev-vdW-DF2": -0.43, "r²SCAN+rVV10": -0.45, "optB88-vdW": -0.48, "RPBE": -0.32, "range": "0.16 eV, 38% of their mean size (0.05 eV without RPBE)", "signs": "agree"}, "in_rev-vdW-DF2": {"bonded": "N to 1 Rh", "bonded_on_the_clean_face": "N to 1 Rh", "bonds_to_the_slab_Å": {"N1–Rh(s)": [2.13]}, "own_bonds_Å": {"N1–H2": 1.03, "N1–H3": 1.02, "N1–H4": 1.03}, "bader_charge_e": 0.23, "bader_charges_e": {"N1": -1.01, "H2": 0.44, "H3": 0.39, "H4": 0.41}, "work_function_eV": {"the_layer_alone": 5.8, "with_it": 5.47}, "wavenumbers_cm-1": "68 159 188 372 640 694 1205 1589 1605 3264 3390 3440", "to_the_nearest_spectators_Å": ["H2–O(l) 2.00", "H4–F(l) 2.40", "N1–F(l) 3.70"], "structure_Å": "N1 0.00 0.00 2.09; H2 0.02 -0.98 2.40; H3 -0.80 0.46 2.52; H4 0.85 0.47 2.41; Rh(s) -0.12 0.07 -0.04; O(l) 0.30 -2.92 2.01; F(l) 2.81 1.85 2.58; F(l) -3.37 -1.51 1.93"}, "notes": ["Some of the clean face's values are from a cell of another width."], "run_times": ["a search for a fragment's layers with the learned potential PET-MAD (218 atoms): 7,872 s on 16 vCPUs (AMD EPYC).", "anneals by molecular dynamics, and relaxations with a learned potential, and not DFT (162 atoms): 142 s on one shared H100.", "relaxations with a learned potential, and not DFT, 2 runs (162 to 166 atoms): 2 to 3 s each on one shared H100.", "rev-vdW-DF2 relaxation of a slab in our DFT code, 8 runs (162 to 166 atoms): 321 to 1,196 s each on 16 vCPUs (AMD EPYC, Intel Xeon).", "rev-vdW-DF2 single point on a slab in our DFT code, with a search for lower electronic states, 3 runs (162 to 166 atoms): 86 to 3,218 s each on 16 vCPUs (AMD EPYC, Intel Xeon).", "a search for a fragment's poses with the learned potential PET-MAD (124 atoms): 209 s on 16 vCPUs (Intel Xeon).", "a search for a fragment's poses among spectators with the learned potential PET-MAD (166 atoms): 700 s on 16 vCPUs (AMD EPYC).", "r²SCAN+rVV10 single point on a slab in our DFT code, with a search for lower electronic states, 2 runs (162 to 166 atoms): 538 to 940 s each on 16 vCPUs (AMD EPYC, Intel Xeon).", "optB88-vdW single point on a slab in our DFT code, with a search for lower electronic states, 2 runs (162 to 166 atoms): 143 to 151 s each on 16 vCPUs (AMD EPYC).", "RPBE single point on a slab in our DFT code, with a search for lower electronic states, 2 runs (162 to 166 atoms): 92 to 102 s each on 16 vCPUs (AMD EPYC).", "rev-vdW-DF2 force constants of an adsorbate by finite differences in our DFT code (166 atoms): 2,197 s on 16 vCPUs (AMD EPYC)."]}